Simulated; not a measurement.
{"formula": "Rb3PbNp2O9", "space_group": "P-3m1", "property": "electric field gradients and quadrupole couplings", "method": {"name": "r²SCAN+U (U = 1 eV on Np)", "program": "dft", "known_error": "In our tests on 74 crystals, none a known magnet or with a U, 83 quadrupole couplings lay typically 10% from the measured ones, but small ones can be far off, and in four salts with nearly degenerate d orbitals Fe's Mössbauer splittings were mostly 1.6 to 3 times too large."}, "notes": ["The gradients are for atoms at rest. Vzz is the tensor's principal value of largest size. A coupling is the size of eQVzz/h, for the isotope's tabulated quadrupole moment Q (Stone, IAEA, INDC(NDS)-0833, 2021). A site's number counts its element's sites in the structure's order.", "Spin–orbit coupling is left out, which can move the gradients at and beside Pb and Np. In our tests it moved some heavy elements' by next to nothing, and Bi's in Bi₂Se₃ by over half.", "We haven't compared a gradient at Pb with measurement, so the known error doesn't cover it.", "The gradients are those of the magnetic state, whose order, uneven filling of the orbitals or slight distortion can give a site a gradient or an asymmetry that the structure's symmetry forbids. Where it makes a site's atoms differ, the largest is given. An NQR line leaves out the hyperfine field of that order, which would split it.", "The remaining notes are on the crystal's structure and ground state.", "The ground state's moments on neptunium are the spins alone, without the orbital moments that spin–orbit coupling brings. The real moments on neptunium, and their order, may be quite different, or they may vanish.", "r²SCAN+U can choose the wrong magnetic order, or give one to a crystal that really has none."], "caution": "The crystal's structure or ground state is in some doubt; see the notes after the results.", "values": {"sites": {"Rb1": {"Vzz_1e21_V_per_m2": -0.143, "asymmetry": 0.0, "Vzz_axis": "along c", "isotope": "87Rb", "quadrupole_coupling_size_MHz": 0.461, "highest_NQR_line_MHz": 0.23}, "Rb2": {"Vzz_1e21_V_per_m2": 0.08, "asymmetry": 0.0, "Vzz_axis": "along c", "isotope": "87Rb", "quadrupole_coupling_size_MHz": 0.258, "highest_NQR_line_MHz": 0.129}, "Pb": {"Vzz_1e21_V_per_m2": -0.88, "asymmetry": 0.0}, "Np": {"Vzz_1e21_V_per_m2": null}, "O1": {"Vzz_1e21_V_per_m2": 5.2, "asymmetry": 0.01, "isotope": "17O", "quadrupole_coupling_size_MHz": 3.22, "highest_NQR_line_MHz": 0.965}, "O2": {"Vzz_1e21_V_per_m2": 8.08, "asymmetry": 0.0, "isotope": "17O", "quadrupole_coupling_size_MHz": 5.0, "highest_NQR_line_MHz": 1.5}}}, "structure": {"cell": {"a": 6.098, "c": 7.494}, "sites": [["Rb", "1a", 0, 0, 0], ["Rb", "2d", "1/3", "2/3", 0.34], ["Pb", "1b", 0, 0, 0.5], ["Np", "2d", "1/3", "2/3", 0.836], ["O", "3e", 0.5, 0, 0], ["O", "6i", 0.1767, 0.8233, 0.6815]], "relaxed_in": "r²SCAN+U (U = 1 eV on Np)", "starting_structure": "a calculated one from the Alexandria database"}, "ground_state": {"method": "r²SCAN+U", "program": "dft", "energy_above_hull_meV_per_atom": 43, "magnetic_order": "antiferromagnetic"}, "notes_on_the_results": {"notes": ["In 10²¹ V/m², Vzz comes out as +6.84 (asymmetry 0.00) at Np. That isn't given as a value, since the f shell may be partly filled, and this calculation can't be relied on for which of its orbitals are filled.", "The remaining notes are on the crystal's structure and ground state.", "The electrons with a U may settle in several states, and this is the lowest that a search found in this cell."]}, "run_times": {"this_property": ["r²SCAN+U single point with electric field gradients (30 atoms, 72 k-points, spin-polarised): 11 s on 16 vCPUs (AMD EPYC)."]}}